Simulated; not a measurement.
{"formula": "Y2Rh3Ga", "space_group": "R-3m", "property": "electron–phonon coupling and superconductivity", "method": {"name": "Harmonic phonons and their coupling to the electrons by linear response in r²SCAN, without spin–orbit coupling, and then the isotropic Eliashberg equations, with an assumed μ* of 0.13, the conventional value (arXiv:cond-mat/9604124), which we take at the phonons' root mean square energy", "program": "dft", "known_error": "In our tests on 39 superconductors it gave 0.3 to 5.5 times the measured transition temperature, and typically 1.3 times, on 20 its λ was typically 1.5 times the value inferred from experiment, and a few metals that hardly superconduct, or don't, got transitions of up to 12 K."}, "notes": ["The mesh of phonons stands for a supercell 12 Å wide. The electrons' smearing of 0.4 eV, with which the phonons were calculated, can hide a weak charge-density wave. For the sums over the Fermi surface, the phonons and their coupling were interpolated onto a much denser mesh.", "With an eighth of the points on the mesh for the Fermi surface, λ comes out within 1%. The full mesh's density of states is within 3% of the converged one. The phonons' own mesh wasn't refined. At q = (0, 0, 1.5) and q = (0.5, 0, 0.5) in the reciprocal axes of the cell that is given, where a distortion would double the primitive cell, the phonons are merely interpolated, so an instability there could be missed.", "A transition temperature of zero means that none was found down to 0.1 K."], "structure": {"cell": {"a": 5.589, "c": 11.795}, "sites": [["Y", "6c", 0, 0, 0.3695], ["Rh", "9d", 0.5, 0, 0.5], ["Ga", "3a", 0, 0, 0]], "relaxed_in": "r²SCAN", "starting_structure": "a calculated one from the Open Quantum Materials Database"}, "values": {"electron_phonon_coupling_lambda": 0.34, "lambda_by_the_element_that_moves": {"Y": 0.12, "Rh": 0.18, "Ga": 0.04}, "three_lowest_branches_share_of_lambda_percent": 37, "most_strongly_coupled_share_of_the_zone_that_gives_half_of_lambda_percent": 42, "superconducting_temperature_K": 0.0, "superconducting_temperature_at_other_mu_star_K": {"0.10": 0.19, "0.16": 0}, "superconducting_temperature_anisotropic_K": 0.0, "sommerfeld_coefficient_with_phonon_enhancement_mJ_per_K2_per_mol_of_formula_units": 8.4, "states_of_both_spins_at_fermi_level_per_eV_per_atom": 0.44, "plasma_energy_eV": 3.9, "root_mean_square_fermi_speed_1e6_m_per_s": 0.48, "coupling_weighted_logarithmic_mean_phonon_energy_meV": 13, "coupling_weighted_root_mean_square_phonon_energy_meV": 15, "lambda_times_mean_square_phonon_energy_meV2": 75, "phonon_energy_below_which_half_of_lambda_lies_meV": 13, "highest_phonon_energy_meV": 35}, "ground_state": {"method": "r²SCAN", "program": "dft", "energy_above_hull_meV_per_atom": 0, "magnetic_order": "none"}, "run_times": {"this_property": ["r²SCAN single point, 2 runs (6 atoms): 6 s (80 k-points) and 15 s (10×10×10 k-mesh) on 4 vCPUs (Intel Xeon).", "r²SCAN relaxation (6 atoms, 500 k-points, 2 steps): 17 s on 4 vCPUs (Intel Xeon).", "r²SCAN DFPT electron–phonon coupling with its ground state, Boltzmann resistivity and Eliashberg equations (6 atoms, 432 k-points, 16-point q-mesh, 8,192-point fine k- and q-mesh): 14 min on 60 vCPUs (Intel Xeon).", "Together these used 14 vCPU-hours."]}}